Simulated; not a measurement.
{"series": "Sn on As in InAs", "what_changes": "the dopant's concentration, and with it the shape of its ordered array", "about": "These values are gathered from the members' own records, and the series may have further members that aren't given here. A pair of members is compared in the methods that have both. The methods disagree on it if two put it in opposite orders, each by more than any stated margin, and it's otherwise too close to tell if one is within that margin. Signs are counted likewise. A percentage is null where the mean size is within the margin. Agreement between methods doesn't show that they're right.", "quantities": [{"quantity": "free electrons for each dopant, with holes negative", "methods_and_checks": ["Plane-wave PAW calculations in VASP 6.6.1 (our patched build) of ordered supercells with the undoped lattice, on r²SCAN's structures (with rVV10 in a layered host), with no spin–orbit coupling. Our own script unfolds their bands onto the host's."], "members": [{"member": "1.56% of the As sites (2.8×10²⁰ cm⁻³)", "note": "In r²SCAN, TASK and LAK its carriers are neither clearly free nor clearly bound. In r²SCAN, TASK and LAK a band edge isn't well defined."}, {"member": "3.12% of the As sites (5.6×10²⁰ cm⁻³)", "note": "In HSE06, r²SCAN, TASK and LAK it mixes so much with the band that its mass is rough.", "HSE06": -1.0, "r²SCAN": -1.0, "TASK": -1.0, "LAK": -1.0}, {"member": "6.25% of the As sites (1.1×10²¹ cm⁻³)", "note": "In HSE06, r²SCAN, TASK and LAK it mixes so much with the band that its mass is rough.", "HSE06": -1.0, "r²SCAN": -1.0, "TASK": -1.0, "LAK": -1.0}], "agreement": {"margin": 0.15, "all methods": {"on_each_member's_sign": {"agree": 2, "disagree": 0}, "on_each_pair's_order": {"agree": 0, "disagree": 0, "too_close_to_tell": 1}}, "r²SCAN against HSE06": {"on_each_member's_sign": {"agree": 2, "disagree": 0}, "on_each_pair's_order": {"agree": 0, "disagree": 0, "too_close_to_tell": 1}, "mean_difference": 0.0, "mean_absolute_difference_as_percent_of_the_mean_size": 0.0, "mean_absolute_difference_in_changes_between_members_as_percent_of_their_mean_size": null}, "TASK against HSE06": {"on_each_member's_sign": {"agree": 2, "disagree": 0}, "on_each_pair's_order": {"agree": 0, "disagree": 0, "too_close_to_tell": 1}, "mean_difference": 0.0, "mean_absolute_difference_as_percent_of_the_mean_size": 0.0, "mean_absolute_difference_in_changes_between_members_as_percent_of_their_mean_size": null}, "LAK against HSE06": {"on_each_member's_sign": {"agree": 2, "disagree": 0}, "on_each_pair's_order": {"agree": 0, "disagree": 0, "too_close_to_tell": 1}, "mean_difference": 0.0, "mean_absolute_difference_as_percent_of_the_mean_size": 0.0, "mean_absolute_difference_in_changes_between_members_as_percent_of_their_mean_size": null}}}, {"quantity": "the change in the gap between the host's band edges, at the undoped lattice, in eV", "methods_and_checks": ["Plane-wave PAW calculations in VASP 6.6.1 (our patched build) of ordered supercells with the undoped lattice, on r²SCAN's structures (with rVV10 in a layered host), with no spin–orbit coupling. Our own script unfolds their bands onto the host's. None of these functionals has the carriers' dynamical screening, which narrows a real doped crystal's gap, and only the hybrid has part of their exchange. The gap's narrowing by carriers missed our check: for Si in β-Ga₂O₃ and Zn in GaAs, HSE06 gave only about 12% of that inferred from measurements, and the meta-GGAs about 5%. For 11 isovalent dopants in tetrahedral hosts and In₂O₃, HSE06's change of gap, with the lattice free, always had the measured sign, and a median error of 0.02 eV, or 18% (15 to 34% in the meta-GGAs). It missed our check on the differences between one host's dopants. The array's shape matters. For 147 dopants in two shapes of cell, scaled to one concentration, r²SCAN's change of gap differed by a median of 0.012 eV (28% of it), and for one in ten by over 0.04 eV, or more than its own size. The edges are the host's own, at Γ and at Γ, and each is the mean of any states that the dopant splits, at one k-point of the cell. Its own states, a split-off one or another valley may lie further into the gap."], "members": [{"member": "1.56% of the As sites (2.8×10²⁰ cm⁻³)", "note": "In r²SCAN, TASK and LAK its carriers are neither clearly free nor clearly bound. In r²SCAN, TASK and LAK a band edge isn't well defined."}, {"member": "3.12% of the As sites (5.6×10²⁰ cm⁻³)", "note": "In HSE06, r²SCAN, TASK and LAK it mixes so much with the band that its mass is rough.", "HSE06": -0.12, "r²SCAN": -0.095, "TASK": -0.124, "LAK": -0.129}, {"member": "6.25% of the As sites (1.1×10²¹ cm⁻³)", "note": "In HSE06, r²SCAN, TASK and LAK it mixes so much with the band that its mass is rough.", "HSE06": -0.122, "r²SCAN": -0.097, "TASK": -0.14, "LAK": -0.143}], "agreement": {"margin": 0.01, "all methods": {"on_each_member's_sign": {"agree": 2, "disagree": 0}, "on_each_pair's_order": {"agree": 0, "disagree": 0, "too_close_to_tell": 1}}, "r²SCAN against HSE06": {"on_each_member's_sign": {"agree": 2, "disagree": 0}, "on_each_pair's_order": {"agree": 0, "disagree": 0, "too_close_to_tell": 1}, "mean_difference": 0.025, "mean_absolute_difference_as_percent_of_the_mean_size": 20.7, "mean_absolute_difference_in_changes_between_members_as_percent_of_their_mean_size": null}, "TASK against HSE06": {"on_each_member's_sign": {"agree": 2, "disagree": 0}, "on_each_pair's_order": {"agree": 0, "disagree": 0, "too_close_to_tell": 1}, "mean_difference": -0.011, "mean_absolute_difference_as_percent_of_the_mean_size": 9.1, "mean_absolute_difference_in_changes_between_members_as_percent_of_their_mean_size": null}, "LAK against HSE06": {"on_each_member's_sign": {"agree": 2, "disagree": 0}, "on_each_pair's_order": {"agree": 0, "disagree": 0, "too_close_to_tell": 1}, "mean_difference": -0.015, "mean_absolute_difference_as_percent_of_the_mean_size": 12.4, "mean_absolute_difference_in_changes_between_members_as_percent_of_their_mean_size": null}}}, {"quantity": "the change in the gap once the lattice is free, in eV", "methods_and_checks": ["Plane-wave PAW calculations in VASP 6.6.1 (our patched build) of ordered supercells with the undoped lattice, on r²SCAN's structures (with rVV10 in a layered host), with no spin–orbit coupling. Our own script unfolds their bands onto the host's. None of these functionals has the carriers' dynamical screening, which narrows a real doped crystal's gap, and only the hybrid has part of their exchange. The gap's narrowing by carriers missed our check: for Si in β-Ga₂O₃ and Zn in GaAs, HSE06 gave only about 12% of that inferred from measurements, and the meta-GGAs about 5%. For 11 isovalent dopants in tetrahedral hosts and In₂O₃, HSE06's change of gap, with the lattice free, always had the measured sign, and a median error of 0.02 eV, or 18% (15 to 34% in the meta-GGAs). It missed our check on the differences between one host's dopants. The array's shape matters. For 147 dopants in two shapes of cell, scaled to one concentration, r²SCAN's change of gap differed by a median of 0.012 eV (28% of it), and for one in ten by over 0.04 eV, or more than its own size. The edges are the host's own, at Γ and at Γ, and each is the mean of any states that the dopant splits, at one k-point of the cell. Its own states, a split-off one or another valley may lie further into the gap. To that is added the undoped host's change of gap, in r²SCAN, under the strain that would free the doped cell."], "members": [{"member": "1.56% of the As sites (2.8×10²⁰ cm⁻³)", "note": "In r²SCAN, TASK and LAK its carriers are neither clearly free nor clearly bound. In r²SCAN, TASK and LAK a band edge isn't well defined."}, {"member": "3.12% of the As sites (5.6×10²⁰ cm⁻³)", "note": "In HSE06, r²SCAN, TASK and LAK it mixes so much with the band that its mass is rough.", "HSE06": -0.16, "r²SCAN": -0.135, "TASK": -0.164, "LAK": -0.169}, {"member": "6.25% of the As sites (1.1×10²¹ cm⁻³)", "note": "In HSE06, r²SCAN, TASK and LAK it mixes so much with the band that its mass is rough.", "HSE06": -0.2, "r²SCAN": -0.175, "TASK": -0.218, "LAK": -0.221}], "agreement": {"margin": 0.01, "all methods": {"on_each_member's_sign": {"agree": 2, "disagree": 0}, "on_each_pair's_order": {"agree": 1, "disagree": 0}}, "r²SCAN against HSE06": {"on_each_member's_sign": {"agree": 2, "disagree": 0}, "on_each_pair's_order": {"agree": 1, "disagree": 0}, "mean_difference": 0.025, "mean_absolute_difference_as_percent_of_the_mean_size": 13.9, "mean_absolute_difference_in_changes_between_members_as_percent_of_their_mean_size": 0.0}, "TASK against HSE06": {"on_each_member's_sign": {"agree": 2, "disagree": 0}, "on_each_pair's_order": {"agree": 1, "disagree": 0}, "mean_difference": -0.011, "mean_absolute_difference_as_percent_of_the_mean_size": 6.1, "mean_absolute_difference_in_changes_between_members_as_percent_of_their_mean_size": 35.0}, "LAK against HSE06": {"on_each_member's_sign": {"agree": 2, "disagree": 0}, "on_each_pair's_order": {"agree": 1, "disagree": 0}, "mean_difference": -0.015, "mean_absolute_difference_as_percent_of_the_mean_size": 8.3, "mean_absolute_difference_in_changes_between_members_as_percent_of_their_mean_size": 30.0}}}, {"quantity": "the lattice's mean linear strain over the dopants' density, in Å³", "methods_and_checks": ["r²SCAN in VASP 6.6.1 (our patched build): the stress of an ordered supercell, relaxed at the undoped lattice, over the host's stiffness. Against measured lattices, for 17 dopants in Si, Ge, diamond, GaAs, GaSb and two oxides, the median error in the strain over the dopants' density was 0.25 Å³, or 9%, with every sign right, which passed our check. In those oxides, Nb's in SrTiO₃ was 1% too large, and Sn's in In₂O₃ 37% too small. It has no layered host."], "members": [{"member": "1.56% of the As sites (2.8×10²⁰ cm⁻³)", "note": "In r²SCAN, TASK and LAK its carriers are neither clearly free nor clearly bound. In r²SCAN, TASK and LAK a band edge isn't well defined.", "r²SCAN": 4.36}, {"member": "3.12% of the As sites (5.6×10²⁰ cm⁻³)", "note": "In HSE06, r²SCAN, TASK and LAK it mixes so much with the band that its mass is rough.", "r²SCAN": 4.37}, {"member": "6.25% of the As sites (1.1×10²¹ cm⁻³)", "note": "In HSE06, r²SCAN, TASK and LAK it mixes so much with the band that its mass is rough.", "r²SCAN": 4.26}]}, {"quantity": "the Fermi level's depth into the valence band, in eV", "methods_and_checks": ["Plane-wave PAW calculations in VASP 6.6.1 (our patched build) of ordered supercells with the undoped lattice, on r²SCAN's structures (with rVV10 in a layered host), with no spin–orbit coupling. Our own script unfolds their bands onto the host's. The rise of the absorption edge, or of the Fermi level over the valence edge, missed our check: for 10 donors in oxides and GaN, HSE06's was always above the measured one, by a median of 0.24 eV, or 82%, and the meta-GGAs' by 0.23 to 0.29 eV. It had the right order in 39 of the 41 pairs of one lab's samples that differ by over 0.05 eV. Between two shapes of cell, for 120 donors and acceptors in r²SCAN, the dopant's effect on the Fermi level differed by a median of 0.006 eV (2% of its depth), and for one in ten by over 0.04 eV (9%). Its effect on the mass differed by under 4% of the mass for nine in ten."], "members": [{"member": "3.12% of the As sites (5.6×10²⁰ cm⁻³)", "note": "In HSE06, r²SCAN, TASK and LAK it mixes so much with the band that its mass is rough.", "HSE06": 0.155, "r²SCAN": 0.147, "TASK": 0.146, "LAK": 0.135}, {"member": "6.25% of the As sites (1.1×10²¹ cm⁻³)", "note": "In HSE06, r²SCAN, TASK and LAK it mixes so much with the band that its mass is rough.", "HSE06": 0.236, "r²SCAN": 0.226, "TASK": 0.225, "LAK": 0.225}], "agreement": {"margin": 0.03, "all methods": {"on_each_member's_sign": {"agree": 2, "disagree": 0}, "on_each_pair's_order": {"agree": 1, "disagree": 0}}, "r²SCAN against HSE06": {"on_each_member's_sign": {"agree": 2, "disagree": 0}, "on_each_pair's_order": {"agree": 1, "disagree": 0}, "mean_difference": -0.009, "mean_absolute_difference_as_percent_of_the_mean_size": 4.6, "mean_absolute_difference_in_changes_between_members_as_percent_of_their_mean_size": 2.5}, "TASK against HSE06": {"on_each_member's_sign": {"agree": 2, "disagree": 0}, "on_each_pair's_order": {"agree": 1, "disagree": 0}, "mean_difference": -0.01, "mean_absolute_difference_as_percent_of_the_mean_size": 5.1, "mean_absolute_difference_in_changes_between_members_as_percent_of_their_mean_size": 2.5}, "LAK against HSE06": {"on_each_member's_sign": {"agree": 2, "disagree": 0}, "on_each_pair's_order": {"agree": 1, "disagree": 0}, "mean_difference": -0.0155, "mean_absolute_difference_as_percent_of_the_mean_size": 7.9, "mean_absolute_difference_in_changes_between_members_as_percent_of_their_mean_size": 11.1}}}, {"quantity": "the holes' optical mass, in free electron masses", "methods_and_checks": ["Plane-wave PAW calculations in VASP 6.6.1 (our patched build) of ordered supercells with the undoped lattice, on r²SCAN's structures (with rVV10 in a layered host), with no spin–orbit coupling. Our own script unfolds their bands onto the host's. The masses missed our check against measured plasma energies: for 10 pairs of host and dopant, HSE06's median error was 32%, and the meta-GGAs' 19 to 34%. In HSE06, Mo in In₂O₃ got no mass, and counts as a miss. P in Ge was within 1%, Sn in In₂O₃ about 10% too light, C in GaAs 45% too heavy, and Nb in SrTiO₃ 65% too light. Two labs' masses for Al in ZnO themselves differ by a factor of 1.8. Between two shapes of cell, for 120 donors and acceptors in r²SCAN, the dopant's effect on the Fermi level differed by a median of 0.006 eV (2% of its depth), and for one in ten by over 0.04 eV (9%). Its effect on the mass differed by under 4% of the mass for nine in ten."], "members": [{"member": "3.12% of the As sites (5.6×10²⁰ cm⁻³)", "note": "In HSE06, r²SCAN, TASK and LAK it mixes so much with the band that its mass is rough.", "HSE06": 0.436, "r²SCAN": 0.459, "TASK": 0.45, "LAK": 0.48}, {"member": "6.25% of the As sites (1.1×10²¹ cm⁻³)", "note": "In HSE06, r²SCAN, TASK and LAK it mixes so much with the band that its mass is rough.", "HSE06": 0.452, "r²SCAN": 0.477, "TASK": 0.464, "LAK": 0.491}], "agreement": {"margin": 0.04, "all methods": {"on_each_member's_sign": {"agree": 2, "disagree": 0}, "on_each_pair's_order": {"agree": 0, "disagree": 0, "too_close_to_tell": 1}}, "r²SCAN against HSE06": {"on_each_member's_sign": {"agree": 2, "disagree": 0}, "on_each_pair's_order": {"agree": 0, "disagree": 0, "too_close_to_tell": 1}, "mean_difference": 0.024, "mean_absolute_difference_as_percent_of_the_mean_size": 5.4, "mean_absolute_difference_in_changes_between_members_as_percent_of_their_mean_size": null}, "TASK against HSE06": {"on_each_member's_sign": {"agree": 2, "disagree": 0}, "on_each_pair's_order": {"agree": 0, "disagree": 0, "too_close_to_tell": 1}, "mean_difference": 0.013, "mean_absolute_difference_as_percent_of_the_mean_size": 2.9, "mean_absolute_difference_in_changes_between_members_as_percent_of_their_mean_size": null}, "LAK against HSE06": {"on_each_member's_sign": {"agree": 2, "disagree": 0}, "on_each_pair's_order": {"agree": 0, "disagree": 0, "too_close_to_tell": 1}, "mean_difference": 0.0415, "mean_absolute_difference_as_percent_of_the_mean_size": 9.3, "mean_absolute_difference_in_changes_between_members_as_percent_of_their_mean_size": null}}}, {"quantity": "the holes' optical mass over that of the undoped host's rigid bands with as many, less one, in %", "methods_and_checks": ["Plane-wave PAW calculations in VASP 6.6.1 (our patched build) of ordered supercells with the undoped lattice, on r²SCAN's structures (with rVV10 in a layered host), with no spin–orbit coupling. Our own script unfolds their bands onto the host's. Between two shapes of cell, for 120 donors and acceptors in r²SCAN, the dopant's effect on the Fermi level differed by a median of 0.006 eV (2% of its depth), and for one in ten by over 0.04 eV (9%). Its effect on the mass differed by under 4% of the mass for nine in ten."], "members": [{"member": "3.12% of the As sites (5.6×10²⁰ cm⁻³)", "note": "In HSE06, r²SCAN, TASK and LAK it mixes so much with the band that its mass is rough.", "HSE06": -1.0, "r²SCAN": -1.0, "TASK": 0.0, "LAK": 0.0}, {"member": "6.25% of the As sites (1.1×10²¹ cm⁻³)", "note": "In HSE06, r²SCAN, TASK and LAK it mixes so much with the band that its mass is rough.", "HSE06": -4.0, "r²SCAN": -3.0, "TASK": -3.0, "LAK": -3.0}], "agreement": {"margin": 8.0, "all methods": {"on_each_member's_sign": {"agree": 0, "disagree": 0, "too_close_to_tell": 2}, "on_each_pair's_order": {"agree": 0, "disagree": 0, "too_close_to_tell": 1}}, "r²SCAN against HSE06": {"on_each_member's_sign": {"agree": 0, "disagree": 0, "too_close_to_tell": 2}, "on_each_pair's_order": {"agree": 0, "disagree": 0, "too_close_to_tell": 1}, "mean_difference": 0.5, "mean_absolute_difference_as_percent_of_the_mean_size": null, "mean_absolute_difference_in_changes_between_members_as_percent_of_their_mean_size": null}, "TASK against HSE06": {"on_each_member's_sign": {"agree": 0, "disagree": 0, "too_close_to_tell": 2}, "on_each_pair's_order": {"agree": 0, "disagree": 0, "too_close_to_tell": 1}, "mean_difference": 1.0, "mean_absolute_difference_as_percent_of_the_mean_size": null, "mean_absolute_difference_in_changes_between_members_as_percent_of_their_mean_size": null}, "LAK against HSE06": {"on_each_member's_sign": {"agree": 0, "disagree": 0, "too_close_to_tell": 2}, "on_each_pair's_order": {"agree": 0, "disagree": 0, "too_close_to_tell": 1}, "mean_difference": 1.0, "mean_absolute_difference_as_percent_of_the_mean_size": null, "mean_absolute_difference_in_changes_between_members_as_percent_of_their_mean_size": null}}}, {"quantity": "the rise of the vertical absorption edge with holes, at the undoped lattice, in eV", "methods_and_checks": ["Plane-wave PAW calculations in VASP 6.6.1 (our patched build) of ordered supercells with the undoped lattice, on r²SCAN's structures (with rVV10 in a layered host), with no spin–orbit coupling. Our own script unfolds their bands onto the host's. None of these functionals has the carriers' dynamical screening, which narrows a real doped crystal's gap, and only the hybrid has part of their exchange. The rise of the absorption edge, or of the Fermi level over the valence edge, missed our check: for 10 donors in oxides and GaN, HSE06's was always above the measured one, by a median of 0.24 eV, or 82%, and the meta-GGAs' by 0.23 to 0.29 eV. It had the right order in 39 of the 41 pairs of one lab's samples that differ by over 0.05 eV."], "members": [{"member": "3.12% of the As sites (5.6×10²⁰ cm⁻³)", "note": "In HSE06, r²SCAN, TASK and LAK it mixes so much with the band that its mass is rough.", "HSE06": 0.209, "r²SCAN": 0.224, "TASK": 0.182, "LAK": 0.155}, {"member": "6.25% of the As sites (1.1×10²¹ cm⁻³)", "note": "In HSE06, r²SCAN, TASK and LAK it mixes so much with the band that its mass is rough.", "HSE06": 0.378, "r²SCAN": 0.391, "TASK": 0.335, "LAK": 0.32}], "agreement": {"margin": 0.03, "all methods": {"on_each_member's_sign": {"agree": 2, "disagree": 0}, "on_each_pair's_order": {"agree": 1, "disagree": 0}}, "r²SCAN against HSE06": {"on_each_member's_sign": {"agree": 2, "disagree": 0}, "on_each_pair's_order": {"agree": 1, "disagree": 0}, "mean_difference": 0.014, "mean_absolute_difference_as_percent_of_the_mean_size": 4.8, "mean_absolute_difference_in_changes_between_members_as_percent_of_their_mean_size": 1.2}, "TASK against HSE06": {"on_each_member's_sign": {"agree": 2, "disagree": 0}, "on_each_pair's_order": {"agree": 1, "disagree": 0}, "mean_difference": -0.035, "mean_absolute_difference_as_percent_of_the_mean_size": 11.9, "mean_absolute_difference_in_changes_between_members_as_percent_of_their_mean_size": 9.5}, "LAK against HSE06": {"on_each_member's_sign": {"agree": 2, "disagree": 0}, "on_each_pair's_order": {"agree": 1, "disagree": 0}, "mean_difference": -0.056, "mean_absolute_difference_as_percent_of_the_mean_size": 19.1, "mean_absolute_difference_in_changes_between_members_as_percent_of_their_mean_size": 2.4}}}]}